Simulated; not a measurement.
{"property": "charge levels of a point defect", "host": "zinc-blende ZnSe", "formula": "ZnSe", "space_group": "F-43m", "defect": "an interstitial H", "symbol": "H_i", "method": "The defects' values and the gaps are calculated by DFT, and not measured. The main ones are the hybrid HSE06's, with r²SCAN's beside them where those were obtained. The program is the DFT code, a plane-wave PAW code, at 420 eV, with one mean-value k-point in each supercell. In every functional the cell is held at r²SCAN's lattice, and the host's sites and the distances between them are r²SCAN's. At each charge r²SCAN relaxed many starts in the small cell (sites, bonds made or broken, spins and random moves), and the best of those in the main cell. HSE06 then relaxed the best few at the charges that might be stable, with further starts where a carrier might settle on one atom. Charged cells have Kumagai and Oba's correction (Phys. Rev. B 89, 195205), by our own code, with the static permittivity. Band edges are the perfect crystal's in the same functional, a hybrid's from a coarse mesh plus r²SCAN's change to a fine one, and they aren't shifted to the measured gap. As a check of the size, r²SCAN's lowest structures were relaxed again in the large cell. There is no spin–orbit coupling, dispersion term or vibrational energy. Each run's spin is collinear and fixed. Open shells with no net spin were tried only on dangling bonds in a covalent crystal, or where some moments had turned over by themselves. Holes on separate anions were mostly tried only with parallel spins, so their net spin is undecided.", "known_error": "Against 60 measured levels of pairs, most of them in Si and none a deep one in an oxide, this method's HSE06 missed by 0.09 eV on average and by at most 0.42, so close levels or spins may be in the wrong order, and 14 of the 60 came out metastable or at or beyond a band's edge. Against 18 measured binding energies HSE06 missed by 0.21 eV on average and by at most 0.74, nearly always binding too strongly. Other functionals' values weren't checked against measurements. Levels in wide-gap oxides and nitrides are probably less sure, since they move with the share of exact exchange. The large cell moved about 95% of r²SCAN's levels and bindings by 0.09 eV or less, though it tends to move a layered host's further. Searching 61 defects again, with three times the random moves, found a lower state in HSE06 for 5 of them, by 0.2 to 0.5 eV, and at 7 of 183 stable charges.", "definitions": "Each charge has the lowest sites, shape and spin that were found for it, so a level may join states on unlike sites. Levels are thermodynamic. Stable charges, structures and unlabelled values are HSE06's. A level at or just beyond an edge is of a localised state, and may lie inside the real gap, above all where HSE06's is too narrow. Another functional's values are for the same charges, from its own valence band, and may lie outside its own gap. They're left out where no such state was obtained in it, or its lowest isn't counted. A state isn't counted if a carrier has over 30% of its weight spread on the far half of the atoms, so shallow, hydrogen-like levels are missing, and such a donor or acceptor shows as charged across the gap. Nor is one in which the host breaks down at an extreme charge, by joining its anions with more holes than the parts bring or by further atoms leaving their sites, though most that have a milder charge's shape do count, as do most pairs with v_O at +2. Such states weren't searched in full. A state's energy is its cell's less the perfect cell's, with its electrons exchanged at the valence band's top and no reservoir for its atoms. Its nearest atoms are in Å from its middle. An atom's moment is the spin in its share of the cell, which can be a neighbour's dangling bond's. A small v is a vacancy.", "notes_with_values_in_HSE06_unless_they_name_another_method": [], "band_gap_eV": {"HSE06": 2.42, "r2SCAN": 1.87}, "stable_charges_in_HSE06": [1, -1], "charge_transition_levels": [{"transition": "(+1/-1)", "above_valence_band_eV": {"HSE06": 1.71, "r2SCAN": 1.3, "r2SCAN_in_the_large_cell": 1.31}, "below_conduction_band_in_HSE06_eV": 0.7}], "levels_of_metastable_charges_between": [{"transition": "(+1/0)", "above_valence_band_eV": {"HSE06": 2.23, "r2SCAN": 1.77, "r2SCAN_in_the_large_cell": 1.77}, "below_conduction_band_in_HSE06_eV": 0.19}, {"transition": "(0/-1)", "above_valence_band_eV": {"HSE06": 1.2, "r2SCAN": 0.84, "r2SCAN_in_the_large_cell": 0.84}, "below_conduction_band_in_HSE06_eV": 1.22}], "states": [{"method": "HSE06", "charge": 1, "stable_for_fermi_levels_eV": [0.0, 1.71], "net_spin_μB": 0, "structure": "One H lies between the sites, with 1 Se at 1.47 Å. Of the host's other atoms, these have drawn apart: Zn–Se from 2.45 to 3.60 Å.", "energy_eV": {"HSE06": -15.79}, "of_which_Kumagai_Oba_correction_eV": 0.13, "nearest_atoms": ["H 0.00 0.00 0.00", "Se 0.85 0.85 0.84", "Zn -1.23 -1.23 -1.24", "Zn -0.87 2.15 2.15", "Zn 2.16 -0.88 2.14", "Zn 2.16 2.15 -0.89", "Se -2.25 -2.26 0.64", "Se -2.25 0.65 -2.27", "Se 0.65 -2.26 -2.27"], "next_state_found": {"method": "HSE06", "higher_by_eV": {"HSE06": 0.17}, "net_spin_μB": 0, "structure": "One H lies between the sites, with 1 Se at 1.47 Å. Of the host's other atoms, these have drawn apart: Zn–Se from 2.45 to 3.30 Å."}}, {"method": "HSE06", "charge": 0, "stable_for_fermi_levels_eV": null, "net_spin_μB": 1, "structure": "One H lies between the sites, with 4 Zn at 2.42 to 2.43 Å and 6 Se at 2.86 Å. Its largest moments, in μB, are 0.66 on H.", "energy_eV": {"HSE06": -13.563}, "of_which_Kumagai_Oba_correction_eV": 0}, {"method": "HSE06", "charge": -1, "stable_for_fermi_levels_eV": [1.71, 2.42], "net_spin_μB": 0, "structure": "One H lies between the sites, with 2 Zn at 1.77 Å.", "energy_eV": {"HSE06": -12.362}, "of_which_Kumagai_Oba_correction_eV": 0.119, "nearest_atoms": ["H 0.00 0.00 0.00", "Zn 1.05 -0.96 -1.05", "Zn -1.05 -0.97 1.05", "Zn 1.42 1.53 1.41", "Zn -1.41 1.53 -1.42", "Se 0.01 -2.93 -0.01", "Se -2.93 0.18 -0.05", "Se 0.05 0.18 2.93", "Se 2.94 0.18 0.04", "Se -0.04 0.18 -2.94", "Se 0.00 2.98 0.00"]}], "search": {"charges_tried": [-3, -2, -1, 0, 1, 2, 3], "r2SCAN_relaxations_in_the_small_cell": 348, "r2SCAN_relaxations_in_the_main_cell": 28, "HSE06_relaxations": 9}, "host_crystal": {"lattice": "relaxed in r²SCAN", "primitive_cell_Å": ["2.8330 -2.8330 0.0000", "-2.8330 0.0000 -2.8330", "2.8330 2.8330 0.0000"], "atoms_Å": ["Zn 0.0000 0.0000 0.0000", "Se 1.4165 -1.4165 -1.4165"], "static_permittivity_in_r2SCAN_xx_yy_zz": [9.5, 9.5, 9.5], "supercells": {"small": {"atoms": 64, "nearest_image_Å": 11.3}, "main": {"atoms": 216, "nearest_image_Å": 17.0, "matrix": [[-3, 0, 3], [-3, 0, -3], [-3, -6, -3]], "k_point": [0.23, -0.23, -0.25]}, "large": {"atoms": 440, "nearest_image_Å": 23.7}}}, "run_times": ["search of many r²SCAN relaxations, four at a time, in the small cell, 7 runs (65 atoms): 771 to 2,959 s each on 16 vCPUs (AMD EPYC).", "r²SCAN relaxation, in the main cell: 73 s on 32 vCPUs (AMD EPYC).", "r²SCAN relaxation, in the main cell, 28 runs: 7 to 18 s each on one H100.", "HSE06 band edges, in the primitive cell (2 atoms): 11 s on 32 vCPUs (AMD EPYC).", "r²SCAN band edges, in the primitive cell, 2 runs (2 atoms): 5 to 31 s each on 32 vCPUs (AMD EPYC).", "HSE06 relaxation, in the main cell, 10 runs: 16 to 53 s each on one H100.", "r²SCAN relaxation, in the large cell, 4 runs: 13 to 27 s each on one H100."]}